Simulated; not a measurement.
{"formula": "K2SnCl6", "space_group": "P2_1/c", "property": "orbital make-up of the electronic states", "method": {"name": "r²SCAN+rVV10, with Löwdin's projections of the states", "program": "our DFT code", "known_error": "In our tests on 61 crystals, our DFT code and VASP agreed within 0.05 eV on a centre and 1 point on a share nine times in ten, but another choice of orbitals often changes a share by 10 to 60% of itself, and typically moves a centre by 0.1 eV, or by 0.3 for an early metal's d and 0.7 for a metal's p."}, "notes": ["Our DFT code projects the states on free atoms' orbitals, made orthogonal by Löwdin's method, and our own script averages over energy, so counts and shares are approximate.", "A shell's centre is the mean energy of the middle 80% of its filled states, over all its element's atoms, and its marks are the means around their 10% and 90% points. Its count includes its share of the bonds, so a formally empty shell has one too.", "Energies are from the valence-band top, and states are counted down to −17 eV. A shell may have gaps between its marks, so its centre is a mean and needn't be a level. Weight in a distant band can pull a mark far out, and the centre too.", "The shares of the highest filled and the lowest empty state are means over any states that are degenerate with them. Those within 0.3 eV can differ, since a flatter band nearby can outweigh that state.", "The rest of the states lies in shells that aren't named, such as most elements' outer s, or in no orbital, as between the atoms. Most metals' empty p shells aren't projected on, so their neighbours' counts and shares take in part of that weight.", "These states are calculated without spin–orbit coupling, which would split Sn 5p.", "The remaining notes are on the crystal's structure and ground state.", "The gap of a halide in r²SCAN+rVV10 is typically 25 to 35% too narrow, by our tests."], "structure": {"cell": {"a": 6.971, "b": 7.027, "c": 12.095, "beta": 124.76}, "sites": [["K", "4e", 0.2633, 0.044, 0.7514], ["Sn", "2a", 0, 0, 0], ["Cl", "4e", 0.1887, 0.0006, 0.2431], ["Cl", "4e", 0.2287, 0.7197, 0.0237], ["Cl", "4e", 0.3086, 0.2065, 0.0293]], "relaxed_in": "r²SCAN+rVV10", "starting_structure": "a calculated one from the Materials Project"}, "values": {"filled_shells": {"K 3p": {"electrons_per_atom": 6.0, "centre_eV": -11.14, "lower_mark_eV": -11.2, "upper_mark_eV": -11.1}, "Sn 5s": {"electrons_per_atom": 1.0, "centre_eV": -7.49, "lower_mark_eV": -14.4, "upper_mark_eV": -5.8}, "Sn 5p": {"electrons_per_atom": 1.8, "centre_eV": null, "lower_mark_eV": null, "upper_mark_eV": -2.8}, "Cl 3p": {"electrons_per_atom": 5.5, "centre_eV": -1.16, "lower_mark_eV": -3.1, "upper_mark_eV": -0.2}}, "shares_within_0.3_eV_of_the_valence_band_top_percent": {"Cl 3p": 99, "the rest": 1}, "shares_within_0.3_eV_of_the_conduction_band_bottom_percent": {"Cl 3p": 47, "Sn 5s": 41, "the rest": 11}, "shares_of_the_highest_filled_state_percent": {"Cl 3p": 100}, "shares_of_the_lowest_empty_state_percent": {"Cl 3p": 45, "Sn 5s": 40, "the rest": 15}}, "ground_state": {"method": "r²SCAN+rVV10", "program": "our DFT code", "energy_above_hull_meV_per_atom": 0, "magnetic_order": "none"}, "notes_on_the_results": {"notes": ["Part of Sn 5p lies far down, among the s bands, which pull its lower mark down to −13.7 eV, and can pull its centre too, which comes out at −6.63 eV, so neither is given as a value.", "The highest energy at which K 3p holds most of the states is −11.09 eV, and the next band begins 4.90 eV above that."]}, "run_times": {"this_property": ["Our DFT code, r²SCAN+rVV10 single point with density of states (18 atoms, 48 k-points, 384-point k-mesh for the density of states): 45 s on 16 vCPUs (AMD EPYC)."]}}